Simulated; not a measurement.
{"formula": "MgHf2Ti", "space_group": "P4/mmm", "property": "electric field gradients and quadrupole couplings", "method": {"name": "r²SCAN", "program": "dft", "known_error": "In our tests on 74 crystals, 83 quadrupole couplings of various elements lay typically 10% from the measured ones, and within 25% four times in five, though small ones can be far off."}, "notes": ["The gradients are for atoms at rest. Vzz is the tensor's principal value of largest size. A coupling is the size of eQVzz/h, for the isotope's tabulated quadrupole moment Q (Stone, IAEA, INDC(NDS)-0833, 2021).", "Spin–orbit coupling is left out, which can move the gradients at and beside Hf. In our tests it moved some heavy elements' by next to nothing, and Bi's in Bi₂Se₃ by over half."], "caution": "Some of these results are doubtful; see the notes after them.", "values": {"sites": {"Mg": {"Vzz_1e21_V_per_m2": -1.71, "asymmetry": 0.0, "isotope": "25Mg", "quadrupole_coupling_size_MHz": 8.24, "highest_NQR_line_MHz": 2.47}, "Hf": {"Vzz_1e21_V_per_m2": -3.19, "asymmetry": 0.0, "isotope": "177Hf", "quadrupole_coupling_size_MHz": 260, "highest_NQR_line_MHz": 55.7}, "Ti": {"Vzz_1e21_V_per_m2": -0.92, "asymmetry": 0.0, "Vzz_axis": "along c", "isotope": "49Ti", "quadrupole_coupling_size_MHz": 5.5, "highest_NQR_line_MHz": 1.18}}}, "structure": {"cell": {"a": 3.011, "c": 9.281}, "sites": [["Mg", "1a", 0, 0, 0], ["Hf", "2h", 0.5, 0.5, 0.2761], ["Ti", "1b", 0, 0, 0.5]], "relaxed_in": "r²SCAN", "starting_structure": "a calculated one from the Alexandria database"}, "ground_state": {"method": "r²SCAN", "program": "dft", "energy_above_hull_meV_per_atom": 65, "magnetic_order": "none"}, "notes_on_the_results": {"notes": ["At Mg and Hf, a coarser mesh of k-points may change the gradient by up to a quarter, or by 0.04 × 10²¹ V/m² where it is small."]}, "run_times": {"this_property": ["r²SCAN single point with electric field gradients (4 atoms, 11,664 k-points): 26 s on 16 vCPUs (Intel Xeon).", "r²SCAN single point with electric field gradients (4 atoms, 4,704 k-points): 33 s on 4 vCPUs (Intel Xeon).", "Together these used 9.1 vCPU-minutes."]}}